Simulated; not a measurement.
{"formula": "C10H10CoI", "space_group": "Cmcm", "property": "band gap", "method": {"name": "HSE06, without phonons or spin–orbit coupling, but for the values that name the coupling", "program": "dft", "known_error": ""}, "notes": ["If this gap lies between the filled and the empty d levels of Co, HSE06 may overstate it, since in pyrite it sets such levels over 1 eV farther apart than GW does (Zhang and Jiang, 2021, Front. Chem. 9, 747972).", "The change that spin–orbit coupling makes to the gap is from HSE06 made self-consistent with it."], "values": {"band_gap_eV": 2.82, "gap_type": "direct", "valence_top_at": "Γ", "conduction_bottom_at": "Γ", "least_direct_gap_eV": 2.82, "band_gap_with_spin_orbit_eV": 2.55, "least_direct_gap_with_spin_orbit_eV": 2.55}, "structure": {"cell": {"a": 11.274, "b": 9.382, "c": 8.923}, "sites": [["Co", "4c", 0, 0.2074, 0.25], ["C", "8g", 0.144, 0.0791, 0.25], ["C", "16h", 0.1418, 0.3133, 0.1701], ["C", "16h", 0.1433, 0.1688, 0.1208], ["H", "8g", 0.1365, 0.9639, 0.25], ["H", "16h", 0.1327, 0.4063, 0.0997], ["H", "16h", 0.136, 0.1363, 0.005], ["I", "4c", 0, 0.6889, 0.25]], "relaxed_in": "r²SCAN+rVV10", "starting_structure": "a measured one from the Crystallography Open Database"}, "ground_state": {"method": "r²SCAN+rVV10", "program": "dft", "energy_above_hull_meV_per_atom": 163, "band_gap_eV": 1.82, "band_gap_with_spin_orbit_eV": 1.57, "magnetic_order": "none"}, "run_times": {"this_property": ["HSE06 single point with band energies (44 atoms, 3×3×3 k-mesh, bands at 5 k-points): 20 s on 16 vCPUs (AMD EPYC).", "HSE06 single point (44 atoms, 8 k-points): 10 s on 16 vCPUs (AMD EPYC).", "HSE06+SOC single point (44 atoms, 8 k-points): 51 s on 16 vCPUs (AMD EPYC).", "Together these used 22 vCPU-minutes."]}}